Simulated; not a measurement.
{"formula": "MoAlSi", "space_group": "P3_212", "property": "plasma frequency and Fermi velocity", "method": {"name": "r²SCAN", "program": "The DFT code and BoltzTraP2 26.3.1", "known_error": "In our tests on 28 metals, its plasma frequencies missed the measured ones by 13% in the median and were mostly too high, most of all in the magnets Fe and FeSn, at 1.7 and 2.6 times the measured."}, "notes": ["BoltzTraP2 interpolated the bands from 185 irreducible k-points. The sums over the Fermi surface are at 300 K, without spin–orbit coupling. The plasma frequency is Drude's, unscreened. All electrons are taken to have one mean free path λ, which isn't calculated. Correlations that make electrons heavier are left out."], "structure": {"cell": {"a": 4.729, "c": 6.582}, "sites": [["Mo", "3a", 0.161, 0.839, "2/3"], ["Al", "3a", 0.5002, 0.4998, "2/3"], ["Si", "3a", 0.8282, 0.1718, "2/3"]], "relaxed_in": "r²SCAN", "starting_structure": "a calculated one from the Materials Project"}, "values": {"plasma_frequency_eV": 2.98, "rms_fermi_velocity_1e5_m_per_s": 2.92, "resistivity_times_mean_free_path_1e-16_ohm_m2": 18.0, "lowest_plasma_frequency_eV": 2.43, "highest_plasma_frequency_eV": 3.84, "resistivity_times_mean_free_path_along_best_axis_1e-16_ohm_m2": 11.9, "resistivity_times_mean_free_path_along_worst_axis_1e-16_ohm_m2": 24.3}, "ground_state": {"method": "r²SCAN", "program": "dft", "energy_above_hull_meV_per_atom": 17, "magnetic_order": "none"}, "notes_on_the_results": {"notes": ["The plasma frequency is 2.43 eV in the ab plane and 3.84 along c, with a root mean square of 2.98. On their own k-mesh, these sums have 0.56 states per eV and atom at the Fermi level.", "The resistivity times λ is 24.3 × 10⁻¹⁶ Ω m² in the ab plane and 11.9 along c, with a harmonic mean of 18.0."]}, "run_times": {"this_property": ["r²SCAN single point with band energies (9 atoms, 384 k-points, bands at 80 k-points): 15 s on 4 vCPUs (AMD EPYC).", "r²SCAN single point with band energies, 2 runs (9 atoms, 384 k-points): 10 s (bands at 185 k-points) and 45 s (bands at 320 k-points) on 16 vCPUs.", "BoltzTraP2, band interpolation and Boltzmann transport, 2 runs (9 atoms, 3 bands): 2 s (80 irreducible k-points) and 3 s (185 irreducible k-points) on 4 vCPUs (AMD EPYC).", "Together these used 16 vCPU-minutes."]}}